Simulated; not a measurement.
{"material": "amorphous Si₆₁P₂₅Al₁₄ oxide", "nominal_atomic_percent": {"Al": 4.58, "O": 67.27, "P": 8.18, "Si": 19.97}, "how_its_cells_were_made": "The learned potential PET-MAD-S 1.6 cooled 6 melts of about 100 atoms (starting temperature 4100 to 4500 K) at 90 to 99 K/ps, with its pressure corrected to DFT's, to 45% of their starting temperature, and then to 300 K in a few ps. VASP, in r²SCAN+rVV10 without spin, then relaxed each glass's atoms and volume at 0 K. Springs kept the hot anions from pairing. So fast a quench leaves more disorder than a real glass has, and the composition may really crystallise or unmix.", "cell": "Number 1 of 6. One cell's values scatter about the glass's.", "atoms_in_the_cell": {"Al": 4, "O": 66, "P": 8, "Si": 20}, "structure": {"method": "A learned potential's quench, last relaxed in r²SCAN+rVV10 by our DFT code.", "cubic_cell_side_angstrom": 11.21, "positions_angstrom": {"Al": [[8.57, 1.25, 10.56], [7.19, 5.91, 9.8], [2.86, 0.89, 4.38], [10.79, 2.49, 6.97]], "O": [[3.8, 3.47, 2.01], [2.6, 9.45, 8.76], [9.86, 0.2, 10.38], [3.75, 7.08, 9.52], [5.7, 0.43, 7.47], [11.12, 6.06, 2.5], [5.58, 1.94, 0.99], [8.28, 0.51, 7.29], [3.42, 5.1, 4.08], [7.12, 7.63, 9.42], [7.93, 1.19, 1.01], [0.59, 1.32, 1.35], [5.2, 5.85, 5.91], [4.8, 8.3, 4.88], [1.36, 4.21, 2.47], [5.67, 5.53, 10.47], [2.93, 1.4, 6.28], [3.13, 1.38, 0.53], [1.17, 8.93, 6.6], [9.58, 3.79, 7.22], [3.26, 8.98, 0.04], [3.68, 6.51, 0.84], [0.17, 6.23, 11.16], [9.01, 3.0, 10.57], [3.3, 7.38, 6.82], [7.75, 5.18, 8.27], [10.21, 9.09, 3.94], [8.36, 11.04, 4.72], [6.93, 2.16, 3.09], [7.24, 0.87, 9.49], [10.94, 1.61, 8.43], [8.42, 5.41, 10.99], [0.94, 6.33, 6.51], [3.69, 8.63, 2.54], [10.13, 7.93, 1.44], [10.78, 2.63, 3.16], [5.37, 3.45, 4.82], [7.6, 2.28, 5.53], [1.1, 3.17, 6.49], [7.41, 3.65, 1.16], [7.29, 9.82, 8.36], [5.14, 9.24, 9.38], [1.29, 3.0, 10.67], [8.69, 6.86, 3.57], [4.06, 0.96, 3.0], [1.41, 7.8, 1.53], [1.26, 0.4, 10.22], [10.12, 1.5, 5.74], [8.67, 5.83, 6.05], [3.28, 4.59, 10.2], [11.2, 10.14, 8.54], [10.06, 0.33, 2.76], [10.19, 4.7, 4.2], [3.48, 3.94, 6.53], [8.31, 9.42, 2.58], [0.8, 7.6, 8.81], [1.13, 0.62, 3.71], [10.04, 6.09, 8.1], [3.15, 10.36, 4.63], [5.87, 8.01, 7.29], [2.6, 2.74, 8.41], [2.57, 2.68, 4.21], [1.07, 4.88, 8.76], [2.22, 7.84, 4.49], [7.6, 4.53, 4.04], [9.85, 4.16, 1.45]], "P": [[2.52, 2.73, 6.84], [0.11, 1.25, 2.82], [0.14, 6.91, 1.24], [6.99, 0.22, 8.12], [9.01, 5.16, 7.42], [6.33, 8.64, 8.62], [6.96, 2.19, 1.56], [8.78, 4.08, 0.39]], "Si": [[0.48, 6.2, 8.08], [6.88, 3.15, 4.42], [1.12, 9.08, 8.2], [11.09, 0.32, 9.36], [9.24, 10.37, 3.56], [10.97, 4.35, 2.77], [1.87, 7.59, 6.02], [4.78, 7.39, 6.19], [4.07, 1.89, 1.73], [3.45, 8.91, 4.12], [1.6, 1.53, 0.08], [4.35, 4.6, 5.31], [9.35, 8.16, 2.86], [8.83, 5.5, 4.43], [2.75, 3.87, 3.2], [4.12, 5.9, 10.59], [3.02, 7.94, 1.27], [3.6, 8.68, 9.72], [8.61, 1.03, 5.78], [2.04, 3.84, 9.52]]}}, "density": {"method": "The volume that VASP's r²SCAN+rVV10 gave after the learned potential's quench.", "known_error": "It was 4% from the measured density (root mean square) in 45 oxide glasses and dense films.", "g_per_cm3": 2.33}, "thermal_conductivity": {"method": "Calculated by the harmonic theory of Allen and Feldman, in r²SCAN+rVV10 without spin, by our plane-wave PAW DFT code. That relaxed the cell's atoms again at its volume, to 0.003 eV/Å, and found its force constants by perturbation theory, at 500 eV and Γ. They were interpolated to 4×4×4 wavevectors, with the long-ranged forces of the Born charges. A mode's diffusivity sums its couplings to the others by the heat flux, and we gave that sum's delta function a Gaussian's standard deviation of 1.6 meV, which is four spacings of the lower half of the modes. The modes have Bose–Einstein statistics, and the structure is frozen at every temperature. Anharmonicity, the long free paths of sound waves, any electrons' heat and a film's interfaces are left out.", "known_error": "It usually reads low, and it failed its check on films. For about 55 bulk oxide glasses at room temperature, it gave a median 0.8 of the measured value, and 0.65 to 1.1 for eight in ten. About a quarter of those were measured as diffusivities, which we multiplied by our own heat capacities. For 19 oxide and nitride films the median was 0.8 too, but that range was 0.5 to 1.6, and it predicted the changes between one laboratory's films no better than assuming none. In–Zn and In–Ga–Zn oxides read 0.45 to 0.75, and no oxide of Hf or Zr could be checked. Other temperatures are nearly unchecked, and the cold values can be much lower still, as Si₃N₄'s was at 100 K.", "at_300_k_w_per_m_k": 0.831, "along_x_y_and_z_at_300_k_w_per_m_k": [0.781, 0.898, 0.814], "by_temperature_w_per_m_k": {"100 K": 0.415, "150 K": 0.574, "200 K": 0.686, "250 K": 0.769, "300 K": 0.831, "400 K": 0.918, "500 K": 0.974, "600 K": 1.01}}, "dielectric_response": {"method": "Perturbation theory in r²SCAN+rVV10 by our DFT code, on a shifted 2×2×2 mesh, with the ions' part from the harmonic modes at Γ. One soft mode can dominate that part in a cell.", "known_error": "These weren't themselves checked against measurements. In 356 oxide cells both constants were a median 2% above those of a method in VASP, whose static constant erred by about 25% against measured oxides. That one was 1.6 to 1.8 times too high for five of nine films with much La or Zr, and only 0.4 to 0.6 of the four highest measured constants, those of Nb₂O₅, SrTa₂O₆, LaLuO₃ and a bismuth borate.", "electronic_dielectric_constant": 2.2, "static_dielectric_constant": 4.02, "mean_born_charges_e": {"Al": 2.83, "O": -1.56, "P": 3.53, "Si": 3.19}}, "run_times": ["r²SCAN+rVV10 relaxation, perturbation theory with a field and Allen–Feldman sums in our DFT code (98 atoms): 382 s on 16 vCPUs (AMD EPYC)."]}